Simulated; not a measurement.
{"formula": "Tl4VSe4", "space_group": "I-42m", "property": "plasma frequency and Fermi velocity", "method": {"name": "r²SCAN+rVV10", "program": "The DFT code and BoltzTraP2 26.3.1", "known_error": "In our tests on 28 metals, its plasma frequencies missed the measured ones by 13% in the median and were mostly too high, most of all in the magnets Fe and FeSn, at 1.7 and 2.6 times the measured."}, "notes": ["BoltzTraP2 interpolated the bands from 75 irreducible k-points. The sums over the Fermi surface are at 300 K, without spin–orbit coupling. The plasma frequency is Drude's, unscreened. All electrons are taken to have one mean free path λ, which isn't calculated. Correlations that make electrons heavier are left out.", "These are the figures of the magnetic order that is given, and can change much with that order.", "The remaining notes are on the crystal's structure and ground state.", "r²SCAN+rVV10 can give a metal moments that are too large, or that the real one lacks, and can choose the wrong order."], "caution": "Some of these results are doubtful; see the notes after them.", "values": {"plasma_frequency_eV": 1.19, "rms_fermi_velocity_1e5_m_per_s": 2.74, "resistivity_times_mean_free_path_1e-16_ohm_m2": 97.0, "lowest_plasma_frequency_eV": 1.04, "highest_plasma_frequency_eV": 1.26, "resistivity_times_mean_free_path_along_best_axis_1e-16_ohm_m2": 81.8, "resistivity_times_mean_free_path_along_worst_axis_1e-16_ohm_m2": 154, "spin_polarisation_of_current_percent": 100}, "structure": {"cell": {"a": 7.594, "c": 10.589}, "sites": [["Tl", "4c", 0, 0.5, 0], ["Tl", "4e", 0, 0, 0.3395], ["V", "2a", 0, 0, 0], ["Se", "8i", 0.1793, 0.1793, 0.1282]], "relaxed_in": "r²SCAN+rVV10", "starting_structure": "a calculated one from the Alexandria database"}, "ground_state": {"method": "r²SCAN+rVV10", "program": "dft", "energy_above_hull_meV_per_atom": 105, "magnetic_order": "ferromagnetic"}, "notes_on_the_results": {"notes": ["The plasma frequency is 1.26 eV in the ab plane and 1.04 along c, with a root mean square of 1.19.", "The resistivity times λ is 81.8 × 10⁻¹⁶ Ω m² in the ab plane and 154 along c, with a harmonic mean of 97.0.", "The mean plasma frequency is 1.19 eV for the majority spin and 0.00 eV for the minority spin, which add in squares. In these sums the two spins have 0.25 and 0.00 states per eV and atom. With one relaxation time, the current's spin polarisation is 100%, in favour of the majority spin.", "In this method it has few carriers, whose number rests on a slight overlap of the bands, so these figures are only rough.", "The remaining notes are on the crystal's structure and ground state.", "The crystal's strongest bonds, judged by their lengths, formed layers before its relaxation, and now form a three-dimensional network.", "The V ions lie on a symmetry axis and, by a rough count from the net moment, may have their d level partly filled, and no run started from a Jahn–Teller distortion that alternates from ion to ion. So r²SCAN+rVV10 could have missed a gap that needs such a distortion, or an order of the orbitals or charges."]}, "run_times": {"this_property": ["r²SCAN+rVV10 single point with band energies, 3 runs (9 atoms, 300 k-points, spin-polarised): from 19 s (bands at 30 k-points) to 99 s (bands at 320 k-points) on 16 vCPUs (Intel Xeon), summing to 3.0 min.", "BoltzTraP2, band interpolation and Boltzmann transport, 2 runs (9 atoms, 2 bands): 3 s (30 irreducible k-points) and 3 s (75 irreducible k-points) on 4 vCPUs (AMD EPYC).", "Together these used 49 vCPU-minutes."]}}